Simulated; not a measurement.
{"material": "amorphous SiO₂/largely crystalline HfO₂ with an oxide layer of 50% Mg and 50% Nb", "family": "dipole layers between amorphous silica and largely crystalline hafnia", "design": {"dopant": "Nb", "codopant": "Mg", "share": 50}, "added_cations_1e14_per_cm2": {"Mg": 3.63, "Nb": 3.63}, "method": "Learned potentials made this structure. NEP89 quenched the two films, and PET-MAD relaxed them, and then, with every mass set to 25 u, melted the middle of the stack at 5000 K, held it at 3200 K for 4.5 ps, cooled it to 1400 K in 9 ps and then to 100 K, and relaxed it. r²SCAN at 500 eV (PAW, Γ point, dipole correction) then relaxed it for up to 12 steps, towards 0.12 eV/Å. Atoms tagged 0 stayed where the potentials put them, and those tagged 2 moved as one body. The undoped stacks' and crystalline oxides' values were calculated beforehand in the DFT code, with the same PAW files. A threshold shift is the vacuum step of a blank, which is the same stack with a layer of HfO₂, less this stack's.", "check_against_measurements": "This method missed its check: for six elements, differences between mean shifts were 0.32 V off, where 0.25 was allowed and predicting no change gives 0.44. That supports a large change's direction, and not its size. The other quantities are unchecked. No measured shift was compared for Nb.", "limits": "There is no silicon channel, gate metal or fixed charge, and the layer was put at the interface by hand. The potentials have no explicit long-range electrostatics. PET-MAD's energies favour large dipoles more than r²SCAN's do, so it probably exaggerates differences between layers. The slab's free faces can set its gap. The melt's height is fixed by an assumed volume for each oxide, which the added thickness mostly repeats.", "note": "This is one small glass. Its step scatters from glass to glass by 0.6 to 1.2 V, depending on the layer, so only the mean of many is a prediction. A state's shares are as the DFT code divides it among the atoms, and another division would give other shares.", "zero_of_the_shifts": "The blank only adds HfO₂ to HfO₂, which should shift nothing, yet its vacuum step lies 0.26 ± 0.05 V from that of the stack with no layer, for an unknown cause. So the zero of these shifts is unsure by about that much, and those from the blank were mostly more negative than the measured ones. This layer's mean shift is negative from the blank and positive from the stack with no layer, so the calculation doesn't show which way it moves a threshold.", "threshold_shift_of_all_cells_V": {"mean": -0.062, "standard_error": 0.082, "cells": 128, "mean_from_the_stack_with_no_layer": 0.203}, "r2SCAN": {"vacuum_step_hafnia_less_silica_eV": -2.183, "slab_gap_eV": 3.281, "highest_filled_state_shares": {"O": 0.95, "Si": 0.04, "Hf": 0.0, "Mg": 0.01, "Nb": 0.0}, "lowest_empty_state_shares": {"O": 0.34, "Si": 0.0, "Hf": 0.02, "Mg": 0.01, "Nb": 0.63}, "threshold_shift_V": 0.954, "largest_force_left_eV_per_angstrom": 0.555, "dopants": {"Mg": {"effective_coordination_number": 4.36, "oxygen_bond_angstrom": 2.061, "share_of_its_oxygens_on_Si": 0.24, "share_of_its_oxygens_on_Hf": 0.71}, "Nb": {"effective_coordination_number": 4.13, "oxygen_bond_angstrom": 1.891, "share_of_its_oxygens_on_Si": 0.25, "share_of_its_oxygens_on_Hf": 0.5}}, "Si_O_Si_bridges": 44, "oxygens_on_one_Si": 8, "O_O_bonds": 0}, "structure_from_the_learned_potentials": {"cell_angstrom": [10.5, 10.5, 29.0], "elements": "O Si O O Si Si O O O O O Si O Si O Si O O Si O O O O Si Si O Si O Si O Si O O O Si Si O O Si O O O Si O Si O Si Si Si O O O Si Si O O O Si O O O O O O O Si O O O O O O O O O Hf Hf O O O O O O O O Hf O O O O O O O Hf O O O O O O Hf Hf O O O O Hf O Hf Hf O O O Hf Hf O O O O Hf O O O Hf O Hf O O O Hf Hf Hf O Hf O Hf O Hf Hf Hf Hf O O Hf O O O O Mg O O O O O Mg Mg Mg O Nb Nb O O O O Nb Nb", "tags": "1000001100100110001011011011110010101011100100010011000011100010000010102122111222221221122212122111122111111221111212211121222222222211112211111111111111111111111111", "positions_angstrom": [[8.273, 9.576, 9.632], [5.124, 1.172, 6.252], [5.323, 3.706, 8.59], [8.865, 1.651, 5.954], [7.66, 2.62, 6.473], [10.136, 1.412, 6.924], [4.78, 6.06, 15.257], [3.881, 0.443, 10.387], [8.237, 4.099, 6.221], [4.528, 6.225, 8.596], [9.933, 10.036, 11.986], [8.641, 9.618, 8.081], [7.549, 8.554, 5.23], [2.976, 4.796, 13.488], [2.321, 3.788, 12.312], [0.167, 6.698, 8.616], [8.772, 8.165, 7.379], [3.753, 8.69, 9.056], [2.904, 10.011, 9.47], [9.89, 0.076, 7.803], [9.581, 5.26, 11.868], [4.877, 1.143, 12.77], [0.75, 8.021, 7.819], [9.228, 8.756, 12.64], [0.76, 0.226, 11.332], [2.434, 0.303, 8.115], [7.166, 8.869, 10.58], [8.04, 8.133, 11.693], [1.998, 4.46, 10.849], [3.328, 4.364, 9.98], [5.025, 7.752, 8.64], [9.002, 6.321, 5.411], [6.043, 1.839, 10.346], [10.246, 2.674, 7.953], [8.647, 3.948, 11.993], [6.013, 2.256, 8.786], [0.173, 1.203, 10.158], [3.163, 4.462, 7.192], [10.218, 2.643, 9.665], [1.575, 5.963, 11.284], [6.198, 9.932, 11.333], [3.552, 1.296, 5.871], [1.809, 5.321, 6.89], [1.63, 0.925, 12.437], [9.44, 5.14, 6.439], [1.423, 5.681, 8.443], [2.34, 0.419, 6.505], [0.055, 6.482, 11.524], [8.935, 7.883, 5.771], [7.305, 10.165, 7.357], [1.643, 9.654, 10.417], [7.056, 4.396, 11.928], [4.047, 4.688, 8.584], [1.264, 8.144, 6.27], [5.156, 1.198, 7.889], [0.493, 4.634, 6.17], [6.218, 7.874, 9.732], [5.233, 0.719, 11.209], [10.237, 4.66, 15.694], [9.471, 5.82, 7.917], [0.996, 1.225, 6.1], [10.416, 8.448, 5.366], [10.384, 7.583, 12.686], [2.024, 6.709, 6.024], [6.22, 2.295, 5.761], [6.49, 9.203, 6.309], [7.465, 2.416, 8.077], [5.609, 8.139, 7.164], [10.182, 7.12, 10.071], [2.268, 9.375, 5.983], [0.83, 3.715, 10.086], [5.518, 10.246, 5.574], [4.435, 5.006, 23.72], [0.406, 3.101, 18.192], [6.92, 10.255, 21.953], [8.395, 3.255, 23.34], [9.684, 6.61, 19.546], [5.578, 8.497, 20.106], [0.372, 10.379, 18.095], [1.67, 3.252, 21.954], [4.438, 8.504, 23.717], [6.917, 3.256, 21.957], [9.642, 3.264, 21.752], [4.438, 1.505, 23.717], [3.021, 3.014, 18.008], [5.805, 5.006, 22.247], [4.395, 10.257, 21.76], [8.028, 10.034, 18.278], [7.216, 6.491, 13.818], [1.67, 6.752, 21.956], [1.995, 1.5, 23.767], [9.69, 1.507, 23.706], [8.289, 1.721, 19.352], [0.556, 5.002, 22.239], [7.746, 5.498, 16.335], [7.249, 8.506, 23.768], [1.994, 5.0, 23.769], [0.315, 1.455, 20.149], [2.482, 5.162, 16.705], [7.963, 7.224, 18.781], [1.712, 1.431, 18.545], [0.56, 8.501, 22.237], [4.391, 6.757, 21.762], [5.678, 3.3, 17.897], [3.1, 5.061, 19.678], [3.404, 3.609, 14.492], [6.778, 1.497, 17.93], [3.054, 1.51, 20.041], [6.653, 8.615, 18.321], [0.56, 1.501, 22.236], [7.25, 1.504, 23.767], [8.496, 4.82, 19.214], [0.649, 6.533, 18.093], [9.562, 10.355, 19.534], [4.422, 3.23, 19.593], [1.995, 8.503, 23.768], [3.007, 8.369, 19.566], [6.919, 6.755, 21.958], [1.672, 10.253, 21.951], [8.107, 7.489, 15.32], [6.548, 8.252, 16.336], [2.629, 7.806, 16.438], [9.688, 5.008, 23.713], [9.513, 3.236, 19.665], [9.69, 8.504, 23.708], [8.396, 6.753, 23.341], [4.39, 3.26, 21.762], [9.643, 6.756, 21.752], [7.248, 5.005, 23.77], [3.14, 3.251, 23.346], [8.396, 10.254, 23.338], [5.807, 1.504, 22.246], [9.646, 10.256, 21.752], [3.142, 10.251, 23.343], [10.407, 8.506, 20.016], [1.03, 6.266, 15.76], [5.617, 1.571, 19.981], [4.181, 6.775, 19.737], [3.142, 6.751, 23.346], [5.808, 8.506, 22.245], [4.116, 10.257, 19.604], [8.195, 2.645, 16.714], [0.366, 4.948, 20.156], [1.627, 4.705, 18.4], [4.665, 9.032, 14.768], [5.099, 6.977, 17.921], [6.437, 3.867, 14.664], [4.31, 5.423, 12.76], [2.815, 2.016, 13.355], [5.602, 5.039, 20.043], [8.937, 3.058, 10.635], [6.231, 0.971, 15.888], [3.487, 1.111, 15.156], [9.978, 7.475, 15.836], [3.929, 3.78, 16.34], [6.845, 5.247, 18.271], [1.669, 8.748, 18.063], [1.957, 5.897, 14.046], [6.087, 5.105, 13.394], [4.468, 7.594, 16.067], [5.486, 10.33, 18.123], [8.848, 3.417, 13.537], [2.876, 10.413, 18.024], [8.533, 8.984, 14.067], [5.01, 0.393, 14.66], [8.497, 3.958, 15.473]]}, "structure_after_r2SCAN": {"cell_angstrom": [10.5, 10.5, 29.0], "elements": "O Si O O Si Si O O O O O Si O Si O Si O O Si O O O O Si Si O Si O Si O Si O O O Si Si O O Si O O O Si O Si O Si Si Si O O O Si Si O O O Si O O O O O O O Si O O O O O O O O O Hf Hf O O O O O O O O Hf O O O O O O O Hf O O O O O O Hf Hf O O O O Hf O Hf Hf O O O Hf Hf O O O O Hf O O O Hf O Hf O O O Hf Hf Hf O Hf O Hf O Hf Hf Hf Hf O O Hf O O O O Mg O O O O O Mg Mg Mg O Nb Nb O O O O Nb Nb", "tags": "1000001100100110001011011011110010101011100100010011000011100010000010102122111222221221122212122111122111111221111212211121222222222211112211111111111111111111111111", "positions_angstrom": [[8.306, 9.566, 9.639], [5.124, 1.172, 6.252], [5.323, 3.706, 8.59], [8.865, 1.651, 5.954], [7.66, 2.62, 6.473], [10.136, 1.412, 6.924], [5.125, 6.128, 14.96], [3.922, 0.453, 10.362], [8.237, 4.099, 6.221], [4.528, 6.225, 8.596], [10.064, 9.947, 12.057], [8.641, 9.618, 8.081], [7.549, 8.554, 5.23], [3.319, 4.899, 13.202], [2.452, 3.805, 12.258], [0.167, 6.698, 8.616], [8.772, 8.165, 7.379], [3.753, 8.69, 9.056], [2.927, 10.016, 9.463], [9.89, 0.076, 7.803], [9.516, 5.134, 11.747], [4.964, 1.113, 12.72], [0.75, 8.021, 7.819], [9.301, 8.668, 12.635], [0.831, 0.214, 11.362], [2.434, 0.303, 8.115], [7.204, 8.831, 10.566], [8.076, 8.115, 11.694], [1.98, 4.405, 10.804], [3.301, 4.318, 9.938], [5.025, 7.752, 8.64], [9.002, 6.321, 5.411], [6.098, 1.814, 10.332], [10.246, 2.674, 7.953], [8.626, 3.791, 11.898], [6.013, 2.256, 8.786], [0.178, 1.134, 10.175], [3.163, 4.462, 7.192], [10.215, 2.558, 9.639], [1.529, 5.888, 11.246], [6.238, 9.892, 11.318], [3.552, 1.296, 5.871], [1.809, 5.321, 6.89], [1.718, 0.978, 12.423], [9.44, 5.14, 6.439], [1.423, 5.681, 8.443], [2.34, 0.419, 6.505], [-0.004, 6.367, 11.476], [8.935, 7.883, 5.771], [7.305, 10.165, 7.357], [1.705, 9.646, 10.448], [7.022, 4.128, 11.943], [4.047, 4.688, 8.584], [1.264, 8.144, 6.27], [5.156, 1.198, 7.889], [0.493, 4.634, 6.17], [6.244, 7.866, 9.706], [5.294, 0.679, 11.163], [10.506, 4.433, 15.356], [9.471, 5.82, 7.917], [0.996, 1.225, 6.1], [10.416, 8.448, 5.366], [10.363, 7.413, 12.689], [2.024, 6.709, 6.024], [6.22, 2.295, 5.761], [6.49, 9.203, 6.309], [7.465, 2.416, 8.077], [5.609, 8.139, 7.164], [10.16, 7.104, 10.067], [2.268, 9.375, 5.983], [0.813, 3.62, 10.11], [5.518, 10.246, 5.574], [5.095, 4.646, 23.555], [1.029, 2.742, 17.994], [7.579, 9.895, 21.788], [9.054, 2.896, 23.175], [10.268, 6.235, 19.389], [6.192, 8.149, 19.951], [0.96, 10.091, 17.908], [2.33, 2.892, 21.789], [5.097, 8.144, 23.552], [7.576, 2.896, 21.792], [10.302, 2.904, 21.587], [5.098, 1.145, 23.552], [3.678, 2.693, 17.837], [6.464, 4.646, 22.082], [5.055, 9.897, 21.595], [8.628, 9.669, 18.153], [7.526, 6.044, 13.762], [2.33, 6.392, 21.791], [2.655, 1.14, 23.602], [10.349, 1.148, 23.541], [8.959, 1.364, 19.197], [1.216, 4.643, 22.074], [8.119, 5.201, 16.303], [7.909, 8.147, 23.603], [2.654, 4.64, 23.604], [0.982, 1.104, 19.98], [2.832, 4.665, 16.356], [8.52, 6.864, 18.698], [2.363, 1.088, 18.349], [1.219, 8.141, 22.072], [5.051, 6.398, 21.597], [6.412, 2.937, 17.925], [3.733, 4.747, 19.44], [4.137, 3.728, 14.017], [7.403, 1.145, 17.836], [3.691, 1.171, 19.857], [7.241, 8.258, 18.155], [1.22, 1.142, 22.071], [7.91, 1.144, 23.602], [9.127, 4.449, 19.112], [1.134, 6.084, 17.869], [10.188, 10.014, 19.358], [5.061, 2.902, 19.438], [2.655, 8.143, 23.603], [3.57, 8.047, 19.532], [7.578, 6.395, 21.793], [2.332, 9.893, 21.786], [8.459, 7.155, 15.161], [6.987, 7.984, 16.192], [3.004, 7.474, 16.423], [10.348, 4.648, 23.548], [10.183, 2.878, 19.509], [10.35, 8.144, 23.543], [9.055, 6.394, 23.176], [5.05, 2.901, 21.597], [10.302, 6.396, 21.587], [7.908, 4.645, 23.605], [3.8, 2.891, 23.181], [9.056, 9.894, 23.173], [6.467, 1.145, 22.081], [10.305, 9.896, 21.587], [3.802, 9.892, 23.178], [11.08, 8.143, 19.788], [1.329, 5.964, 15.642], [6.251, 1.191, 19.868], [4.754, 6.467, 19.596], [3.802, 6.391, 23.181], [6.468, 8.146, 22.08], [4.744, 9.914, 19.47], [8.689, 2.332, 16.53], [1.023, 4.585, 19.983], [2.249, 4.341, 18.185], [4.854, 9.126, 14.903], [5.524, 6.768, 17.755], [6.598, 3.626, 14.777], [4.594, 5.555, 12.434], [3.12, 2.041, 13.122], [6.219, 4.723, 19.906], [8.888, 2.944, 10.524], [6.613, 0.808, 15.772], [3.902, 1.432, 15.207], [10.312, 7.211, 15.735], [4.274, 3.264, 15.945], [7.455, 4.811, 18.205], [2.179, 8.422, 18.051], [2.307, 5.887, 13.923], [6.144, 4.862, 13.449], [4.825, 7.5, 16.011], [6.092, 9.991, 17.989], [8.948, 3.171, 13.378], [3.485, 10.017, 17.882], [8.661, 8.823, 14.087], [5.293, 0.416, 14.64], [8.75, 3.695, 15.305]]}, "run_times": ["melt and quench of 2 cells with the learned potential PET-MAD, 64 runs (166 atoms): 3,460 to 5,289 s each on 4 vCPUs (AMD EPYC).", "r²SCAN relaxation, 128 runs (166 atoms): 103 to 1,461 s each on 16 vCPUs (AMD EPYC, Intel Xeon).", "HSE06 single point, 4 runs (166 atoms): 423 to 511 s each on 16 vCPUs (AMD EPYC)."]}